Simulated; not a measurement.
{"formula": "RaSc2F8", "space_group": "C2/m", "property": "electric field gradients and quadrupole couplings", "method": {"name": "r²SCAN", "program": "dft", "known_error": "In our tests on 74 crystals, 83 quadrupole couplings of various elements lay typically 10% from the measured ones, and within 25% four times in five, though small ones can be far off."}, "notes": ["The gradients are for atoms at rest. Vzz is the tensor's principal value of largest size. A coupling is the size of eQVzz/h, for the isotope's tabulated quadrupole moment Q (Stone, IAEA, INDC(NDS)-0833, 2021). A site's number counts its element's sites in the structure's order.", "We haven't compared a gradient at Ra with measurement, so the known error doesn't cover it.", "The values leave out spin–orbit coupling.", "The remaining notes are on the crystal's structure and ground state.", "Nearly all the compounds of Ra from which the hull is built are copies of like elements' compounds, so a missing competing phase is likelier than usual.", "The gap of a halide in r²SCAN is typically 25 to 35% too narrow, by our tests."], "caution": "Some of these results are doubtful; see the notes after them.", "structure": {"cell": {"a": 6.631, "b": 10.263, "c": 4.142, "beta": 97.11}, "sites": [["Ra", "2a", 0, 0, 0], ["Sc", "4h", 0, 0.328, 0.5], ["F", "4g", 0, 0.2743, 0], ["F", "4i", 0.41, 0, 0.241], ["F", "8j", 0.1897, 0.145, 0.5513]], "relaxed_in": "r²SCAN", "starting_structure": "a guess, made by putting other elements into another crystal's structure, with its cell estimated from like compounds, by learned potentials and a fit to DFT's volumes"}, "values": {"sites": {"Ra": {"Vzz_1e21_V_per_m2": 3.47, "asymmetry": 0.54}, "Sc": {"Vzz_1e21_V_per_m2": 1.14, "asymmetry": 0.98, "isotope": "45Sc", "quadrupole_coupling_size_MHz": 6.04, "highest_NQR_line_MHz": 1.16}, "F1": {"Vzz_1e21_V_per_m2": 7.11, "asymmetry": 0.03}, "F2": {"Vzz_1e21_V_per_m2": -5.9, "asymmetry": 0.98}, "F3": {"Vzz_1e21_V_per_m2": 3.86, "asymmetry": 0.47}}}, "ground_state": {"method": "r²SCAN", "program": "dft", "energy_above_hull_meV_per_atom": 11, "magnetic_order": "none"}, "notes_on_the_results": {"notes": ["Where the asymmetry is near 1, Vzz's sign and axis say little.", "The remaining notes are on the crystal's structure and ground state.", "The crystal lies 11 meV per atom above another structure of this formula, one built by analogy with a form of BaSc₂F₈, in space group C2."]}, "run_times": {"this_property": ["r²SCAN single point with electric field gradients (11 atoms, 288 k-points): 26 s on 4 vCPUs (Intel Xeon)."]}}